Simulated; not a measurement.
{"formula": "Cu2MoO4", "space_group": "Fddd", "property": "elastic stiffness", "method": {"name": "r²SCAN, from the stresses under small strains with the atoms relaxed, at 0 K", "program": "dft", "known_error": "In our tests of r²SCAN on semiconductors and insulators without moments, the bulk modulus was typically 6% from the measured one (167 crystals), and the shear modulus 4%, mostly too high (57)."}, "notes": ["The remaining notes are on the crystal's structure and ground state.", "r²SCAN binds monovalent Cu in oxides too weakly against divalent Cu and the metal, by about 0.1 eV for each Cu atom in our test against measurement. So it makes Cu₂O unstable against CuO and Cu, though the real one is stable.", "r²SCAN puts Cu's and Ag's filled d levels too high, so such a compound's gap is typically 0.8 to 1.5 eV too narrow, and can close."], "caution": "Some of these results are doubtful; see the notes after them.", "values": {"bulk_modulus_GPa": null, "shear_modulus_GPa": null, "young_modulus_GPa": null, "poisson_ratio": null, "elastically_stable": null, "elastic_constants_GPa": null, "density_g_per_cm3": 4.31}, "structure": {"origin_choice": 2, "cell": {"a": 4.8, "b": 10.889, "c": 16.942}, "sites": [["Cu", "16g", 0.125, 0.125, 0.4915], ["Mo", "8a", 0.125, 0.125, 0.125], ["O", "32h", 0.093, 0.2829, 0.4374]], "relaxed_in": "r²SCAN", "starting_structure": "a calculated one from the Open Quantum Materials Database"}, "ground_state": {"method": "r²SCAN", "program": "dft", "energy_above_hull_meV_per_atom": 94, "magnetic_order": "none"}, "notes_on_the_results": {"notes": ["A strain of about 1% moves atoms by up to 0.62 Å, and that cell ends about 13 meV per atom below the relaxed crystal. So the crystal is unstable, or only a small barrier keeps it from a lower structure, and there are no reliable elastic constants. Atoms of the site Cu move furthest, one of them roughly along a, under the strain ε₁ = +1%, ε₄ = +1.5% (x along a and y in the plane of a and b).", "A linear fit to the stresses all the same gives, in GPa, C₁₁ = 27.0, C₁₂ = 34.5, C₁₃ = 43.4, C₂₂ = 221, C₂₃ = 93.6, C₃₃ = 105, C₄₄ = −63.9, C₅₅ = 22.3, C₆₆ = 1.0 (atoms relaxed under strains of about 1%, x along a and y in the plane of a and b). By those the crystal would be mechanically unstable. These numbers may be far off, and don't count as results.", "That fit includes the lower structure's stress, so its numbers aren't this crystal's.", "The remaining notes are on the crystal's structure and ground state.", "The crystal's relaxation moved far from the starting structure."]}, "run_times": {"this_property": ["r²SCAN relaxation in a fixed cell for the elastic constants, 6 runs (14 atoms, 240 k-points): from 67 s (7 steps) to 2.5 min (16 steps) on 16 vCPUs, summing to 11 min."]}}